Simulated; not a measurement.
{"formula": "MgZnGe", "space_group": "P4/nmm", "property": "Bader charges", "method": {"name": "r²SCAN, with Bader's analysis of the density", "program": "our DFT code", "known_error": "In our tests on over 100 crystals, our DFT code's and VASP's mean charges of an element differed by 0.01 e in the median, and by about 0.3 e at most, in perchlorates, where our DFT code's match a calculation with all the electrons."}, "notes": ["A Bader charge is not an oxidation state: in a salt it's usually smaller, and in an alloy it also counts how the atoms share the space.", "Our own script averages the atoms' charges, and gives any maximum of the density on a bond between two like atoms of a non-metal or metalloid to those atoms.", "Electrons between the atoms, as in an electride, count as an atom's unless the density has a maximum there."], "values": {"mean_charges_e": {"Mg": 1.59, "Zn": 0.06, "Ge": -1.64}, "mean_basin_volumes_Å3": {"Mg": 6.9, "Zn": 15.5, "Ge": 31.4}}, "structure": {"origin_choice": 2, "cell": {"a": 4.037, "c": 6.603}, "sites": [["Mg", "2c", 0.25, 0.25, 0.3411], ["Zn", "2a", 0.75, 0.25, 0], ["Ge", "2c", 0.25, 0.25, 0.7498]], "relaxed_in": "r²SCAN", "starting_structure": "a calculated one from the Alexandria database"}, "ground_state": {"method": "r²SCAN", "program": "our DFT code", "energy_above_hull_meV_per_atom": 61, "magnetic_order": "none"}, "notes_on_the_results": {"notes": ["The remaining notes are on the crystal's structure and ground state.", "Another structure of this formula, one from Alexandria in space group Pnma, lies 25 meV per atom below the crystal."]}, "run_times": {"this_property": ["Our DFT code, r²SCAN single point with Bader charges (6 atoms, 810 k-points): 15 s on 4 vCPUs (Intel Xeon)."]}}